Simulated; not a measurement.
{"formula": "La3CoO6", "space_group": "Cmc2_1", "property": "infrared spectrum", "method": {"name": "r²SCAN+U (U = 2.3 eV on Co), from the harmonic vibrations at Γ and the Born charges, with those charges from Berry phases, and with the electronic permittivity in HSE06", "program": "dft", "known_error": "In our tests of r²SCAN on 200 measured infrared and Raman lines of 41 crystals, half of the frequencies were within 1.6% and nine in ten within 7%, soft ones worst, but no intensity was compared with a measurement; none of those tests was on a magnet."}, "notes": ["In our tests HSE06's electronic permittivity was 5% below the measured one in MnO, and 7 to 25% below PBEsol+U's in four oxides.", "By symmetry, the optical modes are 13A2, seen in Raman spectra alone; and 16A1 + 12B1 + 16B2, seen in both Raman and infrared spectra.", "Only a few kinds of bond are examined in naming a mode's motion, so it may also stretch others.", "The lines are at their harmonic, transverse frequencies. Stability away from Γ wasn't calculated. Intensities are areas, averaged over directions and for a mole of the formula as it's written. A relative one has the largest as 100, and is null where symmetry forbids the line. Brackets give the direction of the field that is absorbed. Only the main shares of the kinetic energy are given.", "The remaining notes are on the crystal's structure and ground state.", "In our tests on oxides, the gap in r²SCAN with a U missed measured ones by 0.5 eV on average, and was about as often too wide as too narrow.", "r²SCAN+U can choose the wrong magnetic order, or give one to a crystal that really has none."], "caution": "Some of these results are doubtful; see the notes after them.", "values": {"infrared_active_lines": 44, "strongest_line_cm-1": 274, "its_intensity_km_per_mol": 998, "total_intensity_km_per_mol": 8793, "highest_polar_longitudinal_frequency_cm-1": 667, "lines": [{"frequency_cm-1": 71, "symmetry": "A2", "relative_intensity": null, "raman_active": true, "kinetic_energy": "La 86%"}, {"frequency_cm-1": 91, "symmetry": "B1 (∥ a)", "relative_intensity": 0, "raman_active": true, "kinetic_energy": "La 96%"}, {"frequency_cm-1": 100, "symmetry": "B2 (∥ b)", "relative_intensity": 4, "raman_active": true, "kinetic_energy": "La 92%"}, {"frequency_cm-1": 107, "symmetry": "B1 (∥ a)", "relative_intensity": 0, "raman_active": true, "kinetic_energy": "La 88%"}, {"frequency_cm-1": 109, "symmetry": "A2", "relative_intensity": null, "raman_active": true, "kinetic_energy": "La 94%"}, {"frequency_cm-1": 110, "symmetry": "A1 (∥ c)", "relative_intensity": 0, "raman_active": true, "kinetic_energy": "La 85%"}, {"frequency_cm-1": 118, "symmetry": "A1 (∥ c)", "relative_intensity": 0, "raman_active": true, "kinetic_energy": "La 75%, Co 22%"}, {"frequency_cm-1": 120, "symmetry": "A1 (∥ c)", "relative_intensity": 0, "raman_active": true, "kinetic_energy": "La 89%"}, {"frequency_cm-1": 126, "symmetry": "B2 (∥ b)", "relative_intensity": 0, "raman_active": true, "kinetic_energy": "La 95%"}, {"frequency_cm-1": 130, "symmetry": "A2", "relative_intensity": null, "raman_active": true, "kinetic_energy": "La 88%"}, {"frequency_cm-1": 134, "symmetry": "A2", "relative_intensity": null, "raman_active": true, "kinetic_energy": "Co 37%, La 36%, O 27%"}, {"frequency_cm-1": 149, "symmetry": "B1 (∥ a)", "relative_intensity": 39, "raman_active": true, "kinetic_energy": "Co 37%, La 36%, O 28%", "motion": "shifts CoO₄ groups"}, {"frequency_cm-1": 150, "symmetry": "B2 (∥ b)", "relative_intensity": 17, "raman_active": true, "kinetic_energy": "Co 45%, La 33%, O 23%", "motion": "shifts CoO₄ groups"}, {"frequency_cm-1": 151, "symmetry": "A1 (∥ c)", "relative_intensity": 27, "raman_active": true, "kinetic_energy": "O 54%, La 23%, Co 23%"}, {"frequency_cm-1": 157, "symmetry": "A2", "relative_intensity": null, "raman_active": true, "kinetic_energy": "La 73%, O 15%"}, {"frequency_cm-1": 167, "symmetry": "B2 (∥ b)", "relative_intensity": 19, "raman_active": true, "kinetic_energy": "La 41%, Co 39%, O 19%"}, {"frequency_cm-1": 169, "symmetry": "A1 (∥ c)", "relative_intensity": 3, "raman_active": true, "kinetic_energy": "O 37%, La 33%, Co 30%"}, {"frequency_cm-1": 179, "symmetry": "B2 (∥ b)", "relative_intensity": 0, "raman_active": true, "kinetic_energy": "La 91%"}, {"frequency_cm-1": 194, "symmetry": "B1 (∥ a)", "relative_intensity": 0, "raman_active": true, "kinetic_energy": "O 92%", "motion": "turns CoO₄ groups"}, {"frequency_cm-1": 207, "symmetry": "A2", "relative_intensity": null, "raman_active": true, "kinetic_energy": "O 86%", "motion": "turns CoO₄ groups"}, {"frequency_cm-1": 211, "symmetry": "A1 (∥ c)", "relative_intensity": 23, "raman_active": true, "kinetic_energy": "O 70%, Co 19%"}, {"frequency_cm-1": 213, "symmetry": "B1 (∥ a)", "relative_intensity": 6, "raman_active": true, "kinetic_energy": "La 76%, O 18%"}, {"frequency_cm-1": 222, "symmetry": "B2 (∥ b)", "relative_intensity": 1, "raman_active": true, "kinetic_energy": "La 54%, O 28%, Co 18%"}, {"frequency_cm-1": 223, "symmetry": "A1 (∥ c)", "relative_intensity": 0, "raman_active": true, "kinetic_energy": "La 86%"}, {"frequency_cm-1": 231, "symmetry": "A2", "relative_intensity": null, "raman_active": true, "kinetic_energy": "O 84%", "motion": "turns CoO₄ groups"}, {"frequency_cm-1": 259, "symmetry": "B2 (∥ b)", "relative_intensity": 21, "raman_active": true, "kinetic_energy": "O 94%", "motion": "turns CoO₄ groups"}, {"frequency_cm-1": 259, "symmetry": "A1 (∥ c)", "relative_intensity": 10, "raman_active": true, "kinetic_energy": "O 87%", "motion": "stretches La–O"}, {"frequency_cm-1": 263, "symmetry": "B1 (∥ a)", "relative_intensity": 17, "raman_active": true, "kinetic_energy": "O 91%", "motion": "stretches La–O"}, {"frequency_cm-1": 268, "symmetry": "B2 (∥ b)", "relative_intensity": 49, "raman_active": true, "kinetic_energy": "O 89%", "motion": "stretches La–O"}, {"frequency_cm-1": 274, "symmetry": "B1 (∥ a)", "relative_intensity": 100, "raman_active": true, "kinetic_energy": "O 77%, Co 19%", "motion": "bends CoO₄ groups"}, {"frequency_cm-1": 274, "symmetry": "A2", "relative_intensity": null, "raman_active": true, "kinetic_energy": "O 94%", "motion": "bends CoO₄ groups"}, {"frequency_cm-1": 279, "symmetry": "A1 (∥ c)", "relative_intensity": 46, "raman_active": true, "kinetic_energy": "O 95%", "motion": "stretches La–O"}, {"frequency_cm-1": 283, "symmetry": "B1 (∥ a)", "relative_intensity": 12, "raman_active": true, "kinetic_energy": "O 94%", "motion": "stretches La–O"}, {"frequency_cm-1": 289, "symmetry": "A1 (∥ c)", "relative_intensity": 87, "raman_active": true, "kinetic_energy": "O 83%", "motion": "bends CoO₄ groups"}, {"frequency_cm-1": 289, "symmetry": "B2 (∥ b)", "relative_intensity": 89, "raman_active": true, "kinetic_energy": "O 80%, Co 17%", "motion": "bends CoO₄ groups"}, {"frequency_cm-1": 290, "symmetry": "B1 (∥ a)", "relative_intensity": 8, "raman_active": true, "kinetic_energy": "O 96%", "motion": "stretches La–O"}, {"frequency_cm-1": 297, "symmetry": "A2", "relative_intensity": null, "raman_active": true, "kinetic_energy": "O 97%", "motion": "stretches La–O"}, {"frequency_cm-1": 323, "symmetry": "A2", "relative_intensity": null, "raman_active": true, "kinetic_energy": "O 92%", "motion": "stretches La–O"}, {"frequency_cm-1": 332, "symmetry": "A1 (∥ c)", "relative_intensity": 20, "raman_active": true, "kinetic_energy": "O 97%", "motion": "stretches La–O"}, {"frequency_cm-1": 338, "symmetry": "B1 (∥ a)", "relative_intensity": 19, "raman_active": true, "kinetic_energy": "O 98%", "motion": "stretches La–O"}, {"frequency_cm-1": 349, "symmetry": "A1 (∥ c)", "relative_intensity": 47, "raman_active": true, "kinetic_energy": "O 80%, Co 19%", "motion": "bends CoO₄ groups"}, {"frequency_cm-1": 350, "symmetry": "B2 (∥ b)", "relative_intensity": 0, "raman_active": true, "kinetic_energy": "O 97%", "motion": "stretches La–O"}, {"frequency_cm-1": 356, "symmetry": "A2", "relative_intensity": null, "raman_active": true, "kinetic_energy": "O 98%", "motion": "stretches La–O"}, {"frequency_cm-1": 374, "symmetry": "B2 (∥ b)", "relative_intensity": 18, "raman_active": true, "kinetic_energy": "O 85%", "motion": "stretches La–O"}, {"frequency_cm-1": 437, "symmetry": "B1 (∥ a)", "relative_intensity": 3, "raman_active": true, "kinetic_energy": "O 85%", "motion": "stretches Co–O antisymmetrically"}, {"frequency_cm-1": 462, "symmetry": "A2", "relative_intensity": null, "raman_active": true, "kinetic_energy": "O 92%", "motion": "stretches La–O"}, {"frequency_cm-1": 466, "symmetry": "B2 (∥ b)", "relative_intensity": 35, "raman_active": true, "kinetic_energy": "O 94%"}, {"frequency_cm-1": 484, "symmetry": "A1 (∥ c)", "relative_intensity": 14, "raman_active": true, "kinetic_energy": "O 83%, Co 16%", "motion": "stretches Co–O antisymmetrically"}, {"frequency_cm-1": 489, "symmetry": "B2 (∥ b)", "relative_intensity": 5, "raman_active": true, "kinetic_energy": "O 93%", "motion": "stretches La–O"}, {"frequency_cm-1": 491, "symmetry": "A1 (∥ c)", "relative_intensity": 2, "raman_active": true, "kinetic_energy": "O 95%", "motion": "stretches La–O"}, {"frequency_cm-1": 503, "symmetry": "B1 (∥ a)", "relative_intensity": 47, "raman_active": true, "kinetic_energy": "O 95%", "motion": "stretches La–O"}, {"frequency_cm-1": 519, "symmetry": "B2 (∥ b)", "relative_intensity": 26, "raman_active": true, "kinetic_energy": "O 84%, Co 16%"}, {"frequency_cm-1": 531, "symmetry": "A2", "relative_intensity": null, "raman_active": true, "kinetic_energy": "O 92%", "motion": "stretches La–O"}, {"frequency_cm-1": 575, "symmetry": "A1 (∥ c)", "relative_intensity": 60, "raman_active": true, "kinetic_energy": "O 77%, Co 22%", "motion": "stretches Co–O antisymmetrically"}, {"frequency_cm-1": 593, "symmetry": "B2 (∥ b)", "relative_intensity": 5, "raman_active": true, "kinetic_energy": "O 88%", "motion": "stretches Co–O antisymmetrically"}, {"frequency_cm-1": 614, "symmetry": "A1 (∥ c)", "relative_intensity": 2, "raman_active": true, "kinetic_energy": "O 99%", "motion": "stretches Co–O symmetrically"}, {"frequency_cm-1": 628, "symmetry": "B2 (∥ b)", "relative_intensity": 1, "raman_active": true, "kinetic_energy": "O 98%", "motion": "stretches Co–O symmetrically"}]}, "structure": {"cell": {"a": 9.418, "b": 11.808, "c": 5.691}, "sites": [["La", "4a", 0, 0.1055, 0], ["La", "8b", 0.1972, 0.3898, 0.0411], ["Co", "4a", 0, 0.3144, 0.5754], ["O", "4a", 0, 0.2847, 0.2601], ["O", "4a", 0, 0.4524, 0.7223], ["O", "8b", 0.1514, 0.2403, 0.7472], ["O", "8b", 0.1593, 0.012, 0.2746]], "relaxed_in": "r²SCAN+U (U = 2.3 eV on Co)", "starting_structure": "a calculated one from the Open Quantum Materials Database"}, "ground_state": {"method": "r²SCAN+U", "program": "dft", "energy_above_hull_meV_per_atom": 9, "magnetic_order": "ferromagnetic"}, "notes_on_the_results": {"notes": ["The second strongest line, at 289 cm⁻¹, is 89% as strong as the strongest, so a small error could make them change places.", "The Born charges, as means over directions and each element's atoms, are 4.16 for La, 2.69 for Co and −2.53 for O. A line's dipole needn't follow from the mean Born charges, since their principal values run from 1.90 to 3.56 for Co and from −3.76 to −1.90 for O."]}, "run_times": {"this_property": ["r²SCAN+U finite-difference Γ-point phonons with their ground state (20 atoms, 54 k-points, spin-polarised): 27 min on 16 vCPUs (AMD EPYC).", "r²SCAN+U single point with Berry-phase polarisation, 35 runs (20 atoms, 80 k-points, spin-polarised): 31 to 81 s each on 16 vCPUs (Intel Xeon), summing to 34 min.", "HSE06 single point (20 atoms, 3×3×3 k-mesh, spin-polarised): 5.3 min on 16 vCPUs (Intel Xeon).", "HSE06 DFPT permittivity and Born charges with their ground state (20 atoms, 3×3×3 k-mesh, further k-points of its own for the field's response, spin-polarised): 7.9 min on 32 vCPUs (Intel Xeon).", "Together these used 22 vCPU-hours."]}}